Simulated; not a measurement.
{"formula": "Na3InBi2", "space_group": "P2_1/c", "property": "electric field gradients and quadrupole couplings", "method": {"name": "r²SCAN+rVV10", "program": "dft", "known_error": "In our tests on 74 crystals, 83 quadrupole couplings of various elements lay typically 10% from the measured ones, and within 25% four times in five, though small ones can be far off."}, "notes": ["The gradients are for atoms at rest. Vzz is the tensor's principal value of largest size. A coupling is the size of eQVzz/h, for the isotope's tabulated quadrupole moment Q (Stone, IAEA, INDC(NDS)-0833, 2021, and for Bi arXiv:2503.19488). A site's number counts its element's sites in the structure's order. The gradients are calculated with harder PAW data than usual, which can change the gradients at elements other than Bi by about a tenth.", "Spin–orbit coupling is left out, which can move the gradients at and beside In and Bi. In our tests it moved some heavy elements' by next to nothing, and Bi's in Bi₂Se₃ by over half.", "The remaining notes are on the crystal's structure and ground state.", "The ground state's band edges weren't searched for again with spin–orbit coupling, so its gap with that may be too wide. The ground state's two gaps alone don't show whether spin–orbit coupling has inverted the bands."], "caution": "Some of these results are doubtful; see the notes after them.", "structure": {"cell": {"a": 18.706, "b": 9.192, "c": 12.569, "beta": 98.81}, "sites": [["Na", "4e", 0.05, 0.1863, 0.0836], ["Na", "4e", 0.0713, 0.0667, 0.8061], ["Na", "4e", 0.119, 0.6816, 0.7677], ["Na", "4e", 0.219, 0.1783, 0.4252], ["Na", "4e", 0.2376, 0.0652, 0.1465], ["Na", "4e", 0.285, 0.6854, 0.1093], ["Na", "4e", 0.3889, 0.1512, 0.7554], ["Na", "4e", 0.4096, 0.0753, 0.48], ["Na", "4e", 0.4486, 0.6762, 0.4302], ["In", "4e", 0.094, 0.5638, 0.0508], ["In", "4e", 0.2515, 0.5763, 0.385], ["In", "4e", 0.417, 0.5617, 0.7172], ["Bi", "4e", 0.0425, 0.1086, 0.355], ["Bi", "4e", 0.1243, 0.6308, 0.5017], ["Bi", "4e", 0.2094, 0.1032, 0.6879], ["Bi", "4e", 0.2958, 0.6202, 0.8464], ["Bi", "4e", 0.3678, 0.0953, 0.0131], ["Bi", "4e", 0.4688, 0.6342, 0.1691]], "relaxed_in": "r²SCAN+rVV10", "starting_structure": "a measured one from the Crystallography Open Database"}, "values": {"sites": {"Na1": {"Vzz_1e21_V_per_m2": 0.41, "asymmetry": 0.1, "isotope": "23Na", "quadrupole_coupling_size_MHz": 1.04, "highest_NQR_line_MHz": 0.521}, "Na2": {"Vzz_1e21_V_per_m2": -0.31, "asymmetry": 0.15, "isotope": "23Na", "quadrupole_coupling_size_MHz": 0.77, "highest_NQR_line_MHz": 0.386}, "Na3": {"Vzz_1e21_V_per_m2": 0.38, "asymmetry": 0.63, "isotope": "23Na", "quadrupole_coupling_size_MHz": 0.96, "highest_NQR_line_MHz": 0.511}, "Na4": {"Vzz_1e21_V_per_m2": -0.14, "asymmetry": 0.99, "isotope": "23Na", "quadrupole_coupling_size_MHz": 0.357, "highest_NQR_line_MHz": 0.206}, "Na5": {"Vzz_1e21_V_per_m2": -0.4, "asymmetry": 0.47, "isotope": "23Na", "quadrupole_coupling_size_MHz": 1.01, "highest_NQR_line_MHz": 0.526}, "Na6": {"Vzz_1e21_V_per_m2": 0.15, "asymmetry": 0.78, "isotope": "23Na", "quadrupole_coupling_size_MHz": 0.366, "highest_NQR_line_MHz": 0.2}, "Na7": {"Vzz_1e21_V_per_m2": -0.43, "asymmetry": 0.6, "isotope": "23Na", "quadrupole_coupling_size_MHz": 1.09, "highest_NQR_line_MHz": 0.576}, "Na8": {"Vzz_1e21_V_per_m2": -0.55, "asymmetry": 0.14, "isotope": "23Na", "quadrupole_coupling_size_MHz": 1.38, "highest_NQR_line_MHz": 0.695}, "Na9": {"Vzz_1e21_V_per_m2": 0.2, "asymmetry": 0.86, "isotope": "23Na", "quadrupole_coupling_size_MHz": 0.509, "highest_NQR_line_MHz": 0.284}, "In1": {"Vzz_1e21_V_per_m2": 2.38, "asymmetry": 0.71, "isotope": "115In", "quadrupole_coupling_size_MHz": 44.4, "highest_NQR_line_MHz": 7.09}, "In2": {"Vzz_1e21_V_per_m2": 3.0, "asymmetry": 0.85, "isotope": "115In", "quadrupole_coupling_size_MHz": 56.0, "highest_NQR_line_MHz": 8.77}, "In3": {"Vzz_1e21_V_per_m2": 4.38, "asymmetry": 0.3, "isotope": "115In", "quadrupole_coupling_size_MHz": 81.7, "highest_NQR_line_MHz": 13.5}, "Bi1": {"Vzz_1e21_V_per_m2": -46.6, "asymmetry": 0.31, "Vzz_axis": "at 86° to its shortest bond (to In)", "isotope": "209Bi", "quadrupole_coupling_size_MHz": 476, "highest_NQR_line_MHz": 78.7}, "Bi2": {"Vzz_1e21_V_per_m2": -54.1, "asymmetry": 0.67, "Vzz_axis": "at 87° to its shortest bond (to In)", "isotope": "209Bi", "quadrupole_coupling_size_MHz": 552, "highest_NQR_line_MHz": 88.6}, "Bi3": {"Vzz_1e21_V_per_m2": -50.2, "asymmetry": 0.54, "Vzz_axis": "at 89° to its shortest bond (to In)", "isotope": "209Bi", "quadrupole_coupling_size_MHz": 512, "highest_NQR_line_MHz": 83.3}, "Bi4": {"Vzz_1e21_V_per_m2": -57.7, "asymmetry": 0.8, "Vzz_axis": "at 88° to its shortest bond (to In)", "isotope": "209Bi", "quadrupole_coupling_size_MHz": 589, "highest_NQR_line_MHz": 92.8}, "Bi5": {"Vzz_1e21_V_per_m2": -53.7, "asymmetry": 0.57, "Vzz_axis": "at 90° to its shortest bond (to In)", "isotope": "209Bi", "quadrupole_coupling_size_MHz": 548, "highest_NQR_line_MHz": 89.0}, "Bi6": {"Vzz_1e21_V_per_m2": 58.2, "asymmetry": 0.76, "Vzz_axis": "at 22° to its shortest bond (to In)", "isotope": "209Bi", "quadrupole_coupling_size_MHz": 594, "highest_NQR_line_MHz": 94.1}}}, "ground_state": {"method": "r²SCAN+rVV10", "program": "dft", "energy_above_hull_meV_per_atom": 0, "magnetic_order": "none"}, "notes_on_the_results": {"notes": ["By Löwdin's projections, Bi2's p orbital along the axis of Vzz holds 1.61 electrons, and the two across it 1.24 each on average; Bi4's p orbital along the axis of Vzz holds 1.62 electrons, and the two across it 1.24 each on average; Bi6's p orbital along the axis of Vzz holds 1.10 electrons, and the two across it 1.51 each on average. These counts move charge from anions to cations, so they compare only between sites with like neighbours, and to about 0.03 electron. In our tests such counts followed large changes of a gradient, but not always those of about 10%.", "At Na1, Na2, Na3, Na4, Na5, Na6, Na7, Na8, Na9, In1, In2 and In3, a coarser mesh of k-points may change the gradient by up to a quarter, or by 0.04 × 10²¹ V/m² where it is small.", "Where the asymmetry is near 1, Vzz's sign and axis say little.", "The remaining notes are on the crystal's structure and ground state.", "The ground state's bands, in r²SCAN+rVV10, touch or overlap only slightly, and that functional can close a real gap."]}, "run_times": {"this_property": ["r²SCAN+rVV10 single point with electric field gradients, 2 runs (72 atoms, 800 eV cutoff): 9.7 min (32 k-points) and 10 min (48 k-points) on 32 vCPUs (Intel Xeon).", "r²SCAN+rVV10 single point (72 atoms, 50 k-points): 6.2 min on 16 vCPUs (Intel Xeon).", "Together these used 12 vCPU-hours."]}}